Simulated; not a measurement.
{"material": "PdSn₃", "family": "compounds of solder joints and wire bonds", "design": {"compound": "PdSn3", "pad": "Pd", "solder": "Sn"}, "formula": "PdSn3", "started_from": "a measured structure of the plain compound (Solid State Sciences 6, 147, 2004; Crystallography Open Database 1536193)", "space_group_of_that_start": "Cmce", "method": "r²SCAN, at 0 K, with the cell and atoms relaxed and without spin–orbit coupling", "check_against_measurements": {"summary": "For plain compounds the change of volume passed its check against diffraction, where differences between two missed by 1.6 percentage points (root mean square, 106 crystals), or 2.1 for those of Fe and Co (19). Differences in the heat missed calorimetry's by 11 kJ for each mole of atoms on 44 crystals, and by 9 on 8 of Fe and Co. Young's modulus was compared with measurements on 15, one of them calculated in another structure, while Fe₃Al, tried later, gave no value. The energy above rivals is unchecked.", "properties": {"change of volume": {"bar": "met", "least_change_taken_as_resolved": "2.2 percentage points"}, "heat of reaction": {"bar": "missed, with an error in a change of 11 kJ for each mole of atoms, against a bar of 8 and 27 for predicting no change", "least_change_taken_as_resolved": "11.1 kJ/mol of atoms"}, "Young's modulus": {"bar": "missed, with an error in a ratio of a factor of 1.33, against a bar of 1.22 and 1.58 for predicting no change", "least_change_taken_as_resolved": "34%"}}}, "warnings": "The compound is in the lowest of the ordered structures that were tried, which isn't always the one that is known, and it may form only when hot or under pressure. Most measured compounds of Cu, Ni, Fe and Co give out more heat than is calculated, so a positive heat needn't mean that one doesn't form. The rivals are the elements and a list of binary compounds, calculated in the same way, with no solid solutions or ternary compounds. Phonons aren't tested.", "volume_change_on_forming_from_the_solid_elements_percent": -5.93, "heat_of_formation_kJ_per_mole_of_atoms": -28.99, "energy_above_its_rivals_kJ_per_mole_of_atoms": 1.36, "rivals_lowest_mixture_by_shares_of_the_atoms": {"Sn": 0.25, "PdSn2": 0.75}, "largest_move_of_an_atom_on_relaxing_angstrom": 0.02, "largest_strain_of_the_cells_shape_percent": 0.4, "passes_the_test_of_stability": true, "test_of_stability": "On relaxing, no atom moves by over 0.6 Å and the cell's shape strains by at most 12%. The crystal also lies at most 5 kJ for each mole of atoms above its rivals, or, if the compound without additives already lies above its own rivals, at most 5 kJ more than that.", "volume_cubic_angstrom_per_atom": 22.957, "density_g_per_cm3": 8.364, "structure_before_relaxing": {"cell_angstrom": [[8.5735, -3.229, 0.0], [8.5735, 3.229, 0.0], [0.0, 0.0, 6.488]], "symbols": ["Pd", "Pd", "Pd", "Pd", "Sn", "Sn", "Sn", "Sn", "Sn", "Sn", "Sn", "Sn", "Sn", "Sn", "Sn", "Sn"], "fractional_positions": [[0.0854, 0.0854, 0.0], [0.9146, 0.9146, 0.0], [0.4146, 0.4146, 0.5], [0.5854, 0.5854, 0.5], [0.8399, 0.1601, 0.3391], [0.1601, 0.8399, 0.6609], [0.6601, 0.3399, 0.8391], [0.3399, 0.6601, 0.1609], [0.9982, 0.339, 0.6693], [0.0018, 0.661, 0.3307], [0.5018, 0.161, 0.1693], [0.4982, 0.839, 0.8307], [0.339, 0.9982, 0.3307], [0.661, 0.0018, 0.6693], [0.161, 0.5018, 0.8307], [0.839, 0.4982, 0.1693]]}, "structure_after_relaxing": {"cell_angstrom": [[8.6686, -3.2472, 0.0], [8.6686, 3.2472, 0.0], [0.0, 0.0, 6.5244]], "symbols": ["Pd", "Pd", "Pd", "Pd", "Sn", "Sn", "Sn", "Sn", "Sn", "Sn", "Sn", "Sn", "Sn", "Sn", "Sn", "Sn"], "fractional_positions": [[0.08531, 0.08531, 0.0], [0.91469, 0.91469, 0.0], [0.41469, 0.41469, 0.5], [0.58531, 0.58531, 0.5], [0.83917, 0.16083, 0.33855], [0.16083, 0.83917, 0.66145], [0.66083, 0.33917, 0.83855], [0.33917, 0.66083, 0.16145], [0.99825, 0.33782, 0.67187], [0.00175, 0.66218, 0.32813], [0.50175, 0.16218, 0.17187], [0.49825, 0.83782, 0.82813], [0.33782, 0.99825, 0.32813], [0.66218, 0.00175, 0.67187], [0.16218, 0.50175, 0.82813], [0.83782, 0.49825, 0.17187]]}, "hill_moduli_GPa": {"young": 82.8, "bulk": 73.3, "shear": 31.5}, "elastic_constants_in_the_relaxed_structures_axes_GPa": [[105.6, 44.4, 47.2, 0.0, 0.0, -0.0], [44.4, 137.3, 51.4, 0.0, 0.0, 0.0], [47.2, 51.4, 137.0, 0.0, 0.0, 0.0], [0.0, 0.0, 0.0, 33.6, 0.0, 0.0], [0.0, 0.0, 0.0, 0.0, 25.9, -0.0], [-0.0, 0.0, 0.0, 0.0, -0.0, 23.4]], "elasticity": "Voigt order xx, yy, zz, yz, xz, xy, with engineering shears, from stresses under strains of about 1% with the atoms relaxed. The moduli are Hill's means for random grains.", "run_times": ["r²SCAN relaxation of the cell, 2 runs (16 atoms): 32 to 97 s each on 16 vCPUs (AMD EPYC).", "r²SCAN relaxation in a strained cell, 9 runs (16 atoms): 65 to 230 s each on 16 vCPUs (AMD EPYC, Intel Xeon).", "r²SCAN bands in the DFT code (16 atoms): 18 s on 16 vCPUs (AMD EPYC)."]}